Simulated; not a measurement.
{"formula": "Sr2Pt8As", "space_group": "Amm2", "property": "orbital make-up of the electronic states", "method": {"name": "r²SCAN, with Löwdin's projections of the states", "program": "our DFT code", "known_error": "In our tests on 61 crystals, our DFT code and VASP agreed within 0.05 eV on a centre and 1 point on a share nine times in ten, but another choice of orbitals often changes a share by 10 to 60% of itself, and typically moves a centre by 0.1 eV, or by 0.3 for an early metal's d and 0.7 for a metal's p."}, "notes": ["Our DFT code projects the states on free atoms' orbitals, made orthogonal by Löwdin's method, and our own script averages over energy, so counts and shares are approximate.", "A shell's centre is the mean energy of the middle 80% of its filled states, over all its element's atoms, and its marks are the means around their 10% and 90% points. Its count includes its share of the bonds, so a formally empty shell has one too.", "Energies are from the Fermi level, and states are counted down to −12 eV, or −17 for As 4s and As 4p. A shell may have gaps between its marks, so its centre is a mean and needn't be a level. Weight in a distant band can pull a mark far out, and the centre too.", "Densities of states are of both spins, and are converged to about 5%, except beside narrow peaks and in dips. Those at the Fermi level are averaged over about 0.1 eV, so beside a steep edge they take in its tail.", "The rest of the states lies in shells that aren't named, such as most elements' outer s, or in no orbital, as between the atoms. Most metals' empty p shells aren't projected on, so their neighbours' counts and shares take in part of that weight.", "The empty d shell of Sr is projected on for the shares, and not for the counts.", "The d shell of Sr is wide enough to take in part of the neighbours' states, so its weight at the Fermi level can be too high.", "These states are calculated without spin–orbit coupling, which would split Pt 5d."], "structure": {"cell": {"a": 4.26, "b": 17.853, "c": 5.51}, "sites": [["Sr", "4d", 0, 0.1224, 0], ["Pt", "2a", 0, 0, 0.4949], ["Pt", "2b", 0.5, 0, 0.1546], ["Pt", "4d", 0, 0.2021, 0.4989], ["Pt", "4e", 0.5, 0.1133, 0.4972], ["Pt", "4e", 0.5, 0.249, 0.2455], ["As", "2b", 0.5, 0, 0.7333]], "relaxed_in": "r²SCAN", "starting_structure": "a calculated one, made by putting other elements into a structure from the Materials Project or the Crystallography Open Database and relaxing it with the learned potential PET-OMat"}, "values": {"filled_shells": {"Pt 5d": {"electrons_per_atom": 9.0, "centre_eV": -3.12, "lower_mark_eV": -5.4, "upper_mark_eV": -1.0}, "As 4s": {"electrons_per_atom": 1.6, "centre_eV": -12.53, "lower_mark_eV": -13.2, "upper_mark_eV": -5.7}, "As 4p": {"electrons_per_atom": 3.6, "centre_eV": -5.07, "lower_mark_eV": -7.2, "upper_mark_eV": -1.3}}, "states_at_the_fermi_level_per_eV_per_atom": 0.46, "mean_states_per_eV_per_atom_in_ranges_from_the_fermi_level": {"−1.5 to 0 eV": 0.93, "−0.3 to 0 eV": 0.45, "0 to 0.3 eV": 0.45, "0 to 1.5 eV": 0.4}, "shares_at_the_fermi_level_percent": {"Pt 5d": 74, "As 4p": 5, "Sr 4d": 5, "As 4s": 1, "the rest": 15}, "states_at_the_fermi_level_per_eV_per_atom_of_its_element": {"Sr 4d": 0.13, "Pt 5d": 0.47, "As 4s": 0.04, "As 4p": 0.26}}, "ground_state": {"method": "r²SCAN", "program": "our DFT code", "energy_above_hull_meV_per_atom": 0, "magnetic_order": "none"}, "notes_on_the_results": {"notes": ["Within 1.5 eV of the Fermi level the density of states, per eV and atom and averaged over about 0.1 eV, is highest (1.74) at the lower end of that range. Within 1.5 eV of the Fermi level it is lowest (0.32) at +1.25 eV."]}, "run_times": {"this_property": ["Our DFT code, r²SCAN single point with density of states, 2 runs (11 atoms, 392 k-points, 2,704-point k-mesh for the density of states): 95 s to 1.7 min each on 16 vCPUs (AMD EPYC).", "Of these, the runs added for the analysis of the shells (methods run: r²SCAN) used 27 vCPU-minutes.", "Of these, the runs added for the analysis of the Fermi level (methods run: r²SCAN) used 25 vCPU-minutes.", "A calculation may also rest on runs that weren't added for it."]}}